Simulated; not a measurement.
{"formula": "CsHoSiS4", "space_group": "P2_12_12_1", "property": "electric field gradients and quadrupole couplings", "method": {"name": "r²SCAN+rVV10", "program": "our DFT code", "known_error": "In our tests on 74 crystals, 83 quadrupole couplings of various elements lay typically 10% from the measured ones, and within 25% four times in five, though small ones can be far off."}, "notes": ["The gradients are for atoms at rest. Vzz is the tensor's principal value of largest size. A coupling is the size of eQVzz/h, for the isotope's tabulated quadrupole moment Q (Stone, IAEA, INDC(NDS)-0833, 2021). A site's number counts its element's sites in the structure's order.", "Any hyperfine field from the 4f moments of Ho is left out.", "The remaining notes are on the crystal's structure and ground state.", "Ho is calculated as trivalent, with its 4f electrons held in the core, so their moment and levels are left out. Its PAW file is pslibrary's, regenerated with an added f projector that was set by agreement with VASP.", "The gap in r²SCAN+rVV10 is usually too narrow, but the 4f levels that are left out, above all Pr's and Tb's, can really lie inside a wide gap, and make the real one narrower still."], "caution": "Some of these results are doubtful; see the notes after them.", "structure": {"cell": {"a": 6.283, "b": 6.644, "c": 17.547}, "sites": [["Cs", "4a", -0.0002, 0.0101, 0.0311], ["Ho", "4a", 0.2076, 0.5183, 0.7281], ["Si", "4a", 0.2099, 0.0202, 0.3328], ["S", "4a", 0.0564, 0.5154, 0.0952], ["S", "4a", 0.0648, 0.7469, 0.8533], ["S", "4a", 0.1029, 0.246, 0.8443], ["S", "4a", 0.1072, 0.0756, 0.2198]], "relaxed_in": "r²SCAN+rVV10", "starting_structure": "a measured one from the Crystallography Open Database"}, "values": {"sites": {"Cs": {"Vzz_1e21_V_per_m2": 7.01, "asymmetry": 0.3, "isotope": "133Cs", "quadrupole_coupling_size_MHz": 0.582, "highest_NQR_line_MHz": 0.124}, "Ho": {"Vzz_1e21_V_per_m2": null}, "Si": {"Vzz_1e21_V_per_m2": -1.13, "asymmetry": 0.63}, "S1": {"Vzz_1e21_V_per_m2": 10.0, "asymmetry": 0.44, "Vzz_axis": "towards a neighbouring Si", "isotope": "33S", "quadrupole_coupling_size_MHz": 16.8, "highest_NQR_line_MHz": 8.68}, "S2": {"Vzz_1e21_V_per_m2": 8.35, "asymmetry": 0.24, "Vzz_axis": "towards a neighbouring Si", "isotope": "33S", "quadrupole_coupling_size_MHz": 14.0, "highest_NQR_line_MHz": 7.07}, "S3": {"Vzz_1e21_V_per_m2": 9.01, "asymmetry": 0.09, "Vzz_axis": "towards a neighbouring Si", "isotope": "33S", "quadrupole_coupling_size_MHz": 15.1, "highest_NQR_line_MHz": 7.57}, "S4": {"Vzz_1e21_V_per_m2": 8.46, "asymmetry": 0.39, "Vzz_axis": "towards a neighbouring Si", "isotope": "33S", "quadrupole_coupling_size_MHz": 14.2, "highest_NQR_line_MHz": 7.28}}}, "ground_state": {"method": "r²SCAN+rVV10", "program": "our DFT code", "energy_above_hull_meV_per_atom": 0, "magnetic_order_without_4f_moments": "none"}, "notes_on_the_results": {"notes": ["In 10²¹ V/m², Vzz comes out as −7.97 (asymmetry 0.95) at Ho. That isn't given as a value, since the 4f electrons are frozen as a round shell, which leaves out their own gradient.", "By Löwdin's projections, S1's p orbital along the axis of Vzz holds 1.36 electrons, and the two across it 1.67 each on average; S3's p orbital along the axis of Vzz holds 1.38 electrons, and the two across it 1.65 each on average; S4's p orbital along the axis of Vzz holds 1.38 electrons, and the two across it 1.66 each on average. These counts move charge from anions to cations, so they compare only between sites with like neighbours, and to about 0.03 electron. In our tests such counts followed large changes of a gradient, but not always those of about 10%.", "Where the asymmetry is near 1, Vzz's sign and axis say little.", "The remaining notes are on the crystal's structure and ground state.", "An estimate puts this formula's other structure higher. It rests on a stored DFT result in our DFT code's r²SCAN, shifted by a fit to the scale of our DFT code's r²SCAN+rVV10. Only the shift depends on a structure that a learned potential relaxed."]}, "run_times": {"this_property": ["Our DFT code, r²SCAN+rVV10 single point with electric field gradients (28 atoms, 60 k-points): 24 s on 16 vCPUs (AMD EPYC).", "Our DFT code, r²SCAN+rVV10 single point (28 atoms, 60 k-points): 33 s on 16 vCPUs (AMD EPYC).", "Together these used 15 vCPU-minutes."]}}